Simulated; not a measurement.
{"formula": "RbHg2I", "space_group": "Cmcm", "property": "band gap", "method": {"name": "HSE06, without phonons or spin–orbit coupling, but for the values that name the coupling", "program": "dft", "known_error": "In our tests on 150 semiconductors to which it gave 1 to 4 eV, HSE06 missed the measured gap by 0.3 eV on average, and was up to about 1 eV too narrow in ionic ones."}, "notes": ["HSE06's band edges were sought on its k-mesh, at points where the ground state's bands lie at or near their edges, and where its own levels pointed to a narrower gap. So a place that symmetry doesn't fix is usually taken from those bands, and is only rough.", "The change that spin–orbit coupling makes to the gap is from HSE06 made self-consistent with it.", "In our tests on 16 gaps under 4 eV, HSE06 with the coupling was 0.2 eV narrower than measured on average, and it can be 1 eV narrower in an ionic crystal.", "Coordinates of k are in the reciprocal axes of the conventional cell."], "caution": "The crystal's structure or ground state is in some doubt; see the notes after the results.", "structure": {"cell": {"a": 5.048, "b": 23.417, "c": 5.051}, "sites": [["Rb", "4c", 0, 0.1706, 0.25], ["Hg", "4c", 0, 0.5447, 0.25], ["Hg", "4c", 0, 0.9544, 0.25], ["I", "4c", 0, 0.3258, 0.25]], "relaxed_in": "r²SCAN+rVV10", "starting_structure": "a calculated one from the Alexandria database"}, "values": {"band_gap_eV": 1.4, "gap_type": "indirect", "valence_top_at": "Γ", "conduction_bottom_at": "near k = (0.52, 0.1, 0.37)", "least_direct_gap_eV": 2.05, "least_direct_gap_at": "Γ", "band_gap_with_spin_orbit_eV": 1.31, "least_direct_gap_with_spin_orbit_eV": 1.89}, "ground_state": {"method": "r²SCAN+rVV10", "program": "dft", "energy_above_hull_meV_per_atom": 90, "band_gap_eV": 1.39, "band_gap_with_spin_orbit_eV": 1.29, "magnetic_order": "none"}, "notes_on_the_results": {"notes": ["The remaining notes are on the crystal's structure and ground state.", "The crystal's relaxation began in space group P2_1/m with 8 atoms in the primitive cell, and ended within 0.03 Å of the higher symmetry of space group Cmcm.", "The crystal's strongest bonds, judged by their lengths, formed layers before its relaxation, and now form a three-dimensional network."]}, "run_times": {"this_property": ["HSE06 single point with band energies, 2 runs (8 atoms): 19 s (18 k-points, bands at 2 k-points) and 38 s (60 k-points, bands at 9 k-points) on 16 vCPUs (Intel Xeon).", "HSE06+SOC single point with band energies (8 atoms, 18 k-points, bands at 2 k-points): 2.3 min on 16 vCPUs (Intel Xeon).", "Together these used 53 vCPU-minutes."]}}